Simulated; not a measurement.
{"formula": "LuSc(BO3)2", "space_group": "R-3", "property": "Bader charges", "method": {"name": "r²SCAN, with Bader's analysis of the density", "program": "our DFT code", "known_error": "In our tests on over 100 crystals, our DFT code's and VASP's mean charges of an element differed by 0.01 e in the median, and by about 0.3 e at most, in perchlorates, where our DFT code's match a calculation with all the electrons."}, "notes": ["A Bader charge is not an oxidation state: in a salt it's usually smaller, and in an alloy it also counts how the atoms share the space.", "Our own script averages the atoms' charges, and gives any maximum of the density on a bond between two like atoms of a non-metal or metalloid to those atoms.", "The remaining notes are on the crystal's structure and ground state.", "The gap in r²SCAN is typically 20 to 30% too narrow, by our tests."], "structure": {"cell": {"a": 4.838, "c": 15.722}, "sites": [["Lu", "3a", 0, 0, 0], ["Sc", "3b", 0, 0, 0.5], ["B", "6c", 0, 0, 0.2465], ["O", "18f", 0.0131, 0.291, 0.2475]], "relaxed_in": "r²SCAN", "starting_structure": "a calculated one from the Materials Project"}, "values": {"mean_charges_e": {"Lu": 2.3, "Sc": 2.19, "B": 2.42, "O": -1.55}, "mean_basin_volumes_Å3": {"Lu": 11.8, "Sc": 8.4, "B": 1.5, "O": 13.8}}, "ground_state": {"method": "r²SCAN", "program": "our DFT code", "energy_above_hull_meV_per_atom": 4, "magnetic_order": "none"}, "run_times": {"this_property": ["Our DFT code, r²SCAN single point with Bader charges (10 atoms, 432 k-points): 23 s on 4 vCPUs (Intel Xeon)."]}}